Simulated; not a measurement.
{"formula": "Rb3Ta2AsS11", "space_group": "Cc", "property": "relaxed structure and ground state", "method": {"name": "B3LYP", "program": "dft", "in_general": "The crystal is relaxed with density functional theory in a plane-wave PAW code, using B3LYP, a hybrid functional that was fitted to molecules, with a fifth of exact exchange, with spin. DFT starts from a learned potential's guess (PET-MAD or PET-OMat) where that lies near the starting structure, and from the starting structure too where the guess goes far. A few collinear magnetic orders are tried wherever a moment survives, and the relaxation keeps the starting symmetry unless such an order lowers it. All this is at 0 K, for perfectly ordered crystals, without zero-point energy, spin–orbit coupling, a Hubbard U or long-range dispersion forces. Here r²SCAN relaxes each crystal first and searches its magnetic orders. B3LYP then relaxes it again on a coarser k-mesh, and its energy is corrected to the usual mesh by the change that r²SCAN shows between the two. In HSE06, where we tested it, that leaves an error of about 2 meV per atom in an insulator, and up to 20 in a metal. Where both functionals give a crystal no moments and a gap of over 0.15 eV, and r²SCAN shows that the coarser mesh displaces its structure, that is corrected in the same way."}, "values": {"volume_Å3_per_atom": 30.34, "density_g_per_cm3": 3.37, "formation_energy_eV_per_atom": -0.983, "band_gap_eV": 3.24, "least_direct_gap_eV": 3.29, "magnetic_order": "none"}, "structure": {"cell": {"a": 14.996, "b": 13.725, "c": 10.118, "beta": 97.83}, "sites": [["Rb", "4a", 0, 0.0667, 0], ["Rb", "4a", 0.132, 0.4045, 0.7612], ["Rb", "4a", 0.2552, 0.0635, 0.6466], ["Ta", "4a", 0.2013, 0.2297, 0.2788], ["Ta", "4a", 0.3948, 0.2929, 0.1043], ["As", "4a", 0.467, 0.1543, 0.8505], ["S", "4a", 0.0333, 0.1612, 0.6878], ["S", "4a", 0.1059, 0.2916, 0.0787], ["S", "4a", 0.1189, 0.3428, 0.4179], ["S", "4a", 0.1408, 0.088, 0.3286], ["S", "4a", 0.2136, 0.2041, 0.0377], ["S", "4a", 0.3075, 0.4422, 0.0388], ["S", "4a", 0.3063, 0.4001, 0.2357], ["S", "4a", 0.3232, 0.2569, 0.4681], ["S", "4a", 0.3657, 0.1791, 0.3103], ["S", "4a", 0.409, 0.3045, 0.8612], ["S", "4a", 0.4201, 0.1138, 0.0498]], "relaxed_in": "B3LYP", "starting_structure": "a measured one from the Crystallography Open Database", "before_relaxation": {"space_group": "Cc", "cell": {"a": 14.44, "b": 12.801, "c": 9.569, "beta": 99.29}, "sites": [["Rb", "4a", 0, 0.0663, 0], ["Rb", "4a", 0.1193, 0.4194, 0.7569], ["Rb", "4a", 0.2507, 0.0773, 0.6703], ["Ta", "4a", 0.2014, 0.2295, 0.277], ["Ta", "4a", 0.3872, 0.2915, 0.0916], ["As", "4a", 0.4683, 0.1561, 0.8298], ["S", "4a", 0.0332, 0.1669, 0.6801], ["S", "4a", 0.0978, 0.3037, 0.073], ["S", "4a", 0.1197, 0.3425, 0.4296], ["S", "4a", 0.1335, 0.0831, 0.33], ["S", "4a", 0.2045, 0.2077, 0.0213], ["S", "4a", 0.3, 0.4543, 0.0349], ["S", "4a", 0.306, 0.4042, 0.241], ["S", "4a", 0.3334, 0.2501, 0.4741], ["S", "4a", 0.3675, 0.1667, 0.303], ["S", "4a", 0.4019, 0.3134, 0.838], ["S", "4a", 0.4046, 0.1026, 0.0206]]}}, "measured": ["Measured at 100 K: a = 14.440 Å, b = 12.801 Å, c = 9.569 Å and β = 99.29° (Bera et al., Journal of the American Chemical Society, 2008; COD 4101694). The relaxed volume is 18.2% larger. In the measured cell, the relaxed fractional coordinates put the farthest atom 0.33 Å from its measured place. One Rb atom's nearest As in the measured crystal lies at 3.86 Å, and in the relaxed one those two lie 4.39 Å apart. Either the calculation or the measurement may be at fault, since published coordinates are often much less sure than the cell."], "notes_on_the_results": {"notes": ["Relaxed Rb₃Ta₂AsS₁₁: space group Cc, 34 atoms in the primitive cell, 30.34 Å³ per atom, 3.37 g/cm³", "Neighbours: Rb1 has 10 S at 3.42 to 4.03 Å [2 more S at 4.34 to 4.44 Å]. Rb2 has 11 S at 3.55 to 4.36 Å [1 more S at 4.56 Å]. Rb3 has 7 S at 3.39 to 3.98 Å and 1 As at 3.76 Å [1 more S at 4.29 Å]. Ta1 has 7 S (6 at 2.23 to 2.54 and 1 at 2.89 Å) [distorted TaS₇ pentagonal bipyramid]. Ta2 has 7 S at 2.22 to 2.97 Å [distorted TaS₇ pentagonal bipyramid]. As has 3 S (1 at 2.25 and 2 at 2.29 Å) and 1 Rb at 3.76 Å. S1 and S4 have 1 Ta at 2.22 to 2.23 Å and 4 Rb at 3.39 to 3.70 Å. S2 and S8 have 1 S at 2.09 to 2.10 Å, 1 Ta at 2.46 to 2.49 Å (S–S–Ta 66 to 67°) and 2 Rb at 3.44 to 3.64 Å. S3 and S11 have 1 As at 2.29 Å, 1 Ta at 2.53 to 2.56 Å (As–S–Ta 92 to 113°) and 2 Rb at 3.55 to 3.83 Å. S5 has 1 S at 2.10 Å, 2 Ta at 2.50 and 2.97 Å and 3 Rb (1 at 3.69, 1 at 3.86 and 1 at 4.00 Å). S6 has 1 S at 2.08 Å, 1 Ta at 2.47 Å (S–S–Ta 65°) and 3 Rb (1 at 3.42, 1 at 3.62 and 1 at 4.25 Å). S7 has 1 S at 2.08 Å, 2 Ta at 2.48 and 2.89 Å and 2 Rb at 3.70 and 3.78 Å. S9 has 1 S at 2.09 Å, 2 Ta at 2.54 and 2.69 Å and 4 Rb at 3.98 to 4.34 Å. S10 has 1 As at 2.25 Å, 1 Ta at 2.50 Å (As–S–Ta 94°) and 1 Rb at 4.03 Å. The shortest Ta–Ta distance is 3.70 Å.", "Formation energy: −0.983 eV per atom, from bcc Rb (space group Im-3m), bcc Ta (space group Im-3m), grey As (space group R-3m) and orthorhombic S₈ (space group Fddd).", "Magnetism: no moments.", "r²SCAN had relaxed the crystal to 27.15 Å³ per atom.", "Band gap (B3LYP): 3.24 eV, indirect, from the zone-boundary point k = (1, 0, 0) to a point near k = (0.89, 0, −0.56). At their nearest, the two edges' k-points lie 0.28 Å⁻¹ apart. The least direct gap is 3.29 eV, at a point near k = (0.16, 0.68, −0.33). On this structure r²SCAN's gap is 2.18 eV, from a point near k = (0, 0.54, 0) to a point near k = (0.89, 0, −0.56), and its least direct gap is 2.23 eV. Here k is in the reciprocal axes of the conventional cell."]}, "run_times": {"this_calculation": ["The learned potential PET-MAD, first guess at the structure, which DFT may not use (34 atoms): 19 s on 4 vCPUs (AMD EPYC).", "r²SCAN single point, 3 runs (34 atoms): from 16 s (12 k-points, spin-polarised) to 20 s (48 k-points) on 16 vCPUs (AMD EPYC), summing to 56 s.", "r²SCAN single point (34 atoms, 9 k-points): 24 s on 4 vCPUs (AMD EPYC).", "r²SCAN relaxation (34 atoms, 12 k-points, 8 steps): 27 s on 16 vCPUs (AMD EPYC).", "B3LYP relaxation (34 atoms, 9 k-points, 10 steps): 2.7 min on 32 vCPUs (Intel Xeon).", "r²SCAN single point with band energies, 3 runs (34 atoms, 12 k-points): from 26 s (bands at 30 k-points) to 37 s (bands at 46 k-points) on 16 vCPUs (AMD EPYC), summing to 1.7 min.", "B3LYP single point with band energies (34 atoms, 9 k-points, bands at 5 k-points): 62 s on 32 vCPUs (AMD EPYC).", "Together these used 2.8 vCPU-hours."]}}